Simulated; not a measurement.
{"material": "amorphous Hf₅₂Ta₄₈ oxide", "family": "optical oxide films and glasses", "design": {"base": "Ta", "second": "Hf", "second_percent": 52, "third": null, "third_percent": 0, "fourth": null, "fourth_percent": 0}, "nominal_atomic_percent": {"Hf": 16.05, "O": 69.14, "Ta": 14.81}, "method": "One cell of this glass, which learned potentials quenched from the melt and DFT then relaxed. One cell's values scatter about the glass's. Springs kept the hot anions from pairing. So fast a quench leaves more disorder than a real glass has, and the composition may really crystallise or unmix. VASP then calculated the cells in r²SCAN+rVV10 at one k-point, without spin. A learned potential proposes how the ions follow a strain or a field, and directions in which it slides are pinned. That can leave one cell's modulus a fifth too high. The moduli are Voigt's averages, an upper bound. Neighbours are counted within 1.32 times the cation's usual distance to its three nearest anions, and their means are over the cations. The mean bond length averages each kind of bond's median. The formation energy is from the elements' crystals and molecules, with no correction. The electrons' responses are plain r²SCAN's. The spectrum is of independent electrons on a finer mesh, with the empty bands raised by HSE06's shift. Tauc's line is fitted where α is 30,000 to 200,000 per cm, and no gap is given where it ends well below the cells' lowest transitions. The index is at 633 nm, from ε∞ in a finite field, with that spectrum's dispersion.", "check_against_measurements": {"summary": "Against measurements on dense films and bulk glasses of oxides and oxynitrides, this method's mean error, and its root-mean-square error in a change, were: density 1% low and 5% (45 cases); Young's modulus 18% low and 21% (29 cases); index 1% high and 3% (34 cases); dielectric constant κ 3% low and 37% (76 cases); Tauc gap 13% low and 23% (31 cases, and 1 with no value). Over amorphous materials of all sorts, they were 1% high and 2% for 50 bond lengths, and 1% high and 13% for 53 coordination numbers. No formation energy or thermal conductivity was compared.", "properties": {"density": {"bar": "met", "least_change_taken_as_resolved": "12%"}, "Young's modulus": {"bar": "missed, with an error in a change of 21% (23% among films), against a bar of 11% and 64% for predicting no change", "least_change_taken_as_resolved": "26%"}, "refractive index": {"bar": "missed, with an error in a change of 4.1% among films, against a bar of 3.5% and 19% for predicting no change", "least_change_taken_as_resolved": "7%"}, "dielectric constant κ": {"bar": "missed, with an error in a change of 37% (45% among films), against a bar of 15% and 90% for predicting no change", "least_change_taken_as_resolved": "57%"}, "Tauc gap": {"bar": "missed, with an error in a change of 23%, against a bar of 9% and 39% for predicting no change", "least_change_taken_as_resolved": "26%"}, "mean bond length": {"bar": "missed, with an error in a change of 2.7% among films, against a bar of 2% and 22% for predicting no change", "least_change_taken_as_resolved": "4%"}, "mean coordination number": {"bar": "missed, with an error in a change of 13% (15% among films), against a bar of 10% and 69% for predicting no change", "least_change_taken_as_resolved": "17%"}}}, "atoms_in_the_cell": {"Hf": 16, "O": 67, "Ta": 14}, "density_g_per_cm3": 9.175, "youngs_modulus_gpa": 168.005, "mean_coordination": 6.3, "mean_bond_length_angstrom": 2.067, "formation_energy_ev_per_atom": -3.395, "static_dielectric_constant": 21.607, "refractive_index": 2.187, "tauc_gap_ev": 4.551, "bulk_modulus_gpa": 137.916, "shear_modulus_gpa": 64.768, "electronic_dielectric_constant": 4.606, "hse06_gap_between_levels_at_gamma_ev": 4.448, "failures": [], "structure_from_the_learned_potential": {"cubic_cell_side_angstrom": 10.575, "positions_angstrom": {"Hf": [[9.466, 0.874, 2.536], [7.764, 9.45, 4.562], [4.914, 10.084, 6.515], [3.638, 5.688, 3.15], [6.581, 6.492, 1.97], [5.026, 1.664, 3.877], [9.496, 0.925, 6.405], [7.121, 3.382, 6.146], [3.924, 4.315, 6.392], [9.972, 7.662, 6.956], [1.347, 3.582, 0.438], [2.532, 7.59, 6.219], [6.688, 3.149, 0.912], [1.714, 10.287, 4.585], [9.498, 3.949, 8.919], [6.476, 9.962, 1.045]], "O": [[6.966, 7.652, 3.691], [3.559, 7.574, 2.385], [6.638, 7.781, 8.814], [4.308, 6.543, 5.607], [9.262, 0.469, 8.4], [2.981, 1.644, 9.56], [2.242, 4.469, 2.256], [3.478, 0.818, 7.127], [2.534, 4.897, 10.181], [10.234, 0.292, 0.801], [5.264, 2.783, 5.64], [5.682, 5.636, 3.729], [2.422, 2.091, 1.585], [4.608, 2.97, 0.422], [9.408, 8.491, 3.81], [0.916, 0.654, 6.309], [10.374, 5.433, 7.775], [3.023, 1.386, 4.109], [5.832, 2.947, 2.73], [7.754, 6.662, 6.609], [0.64, 1.174, 3.572], [8.166, 2.614, 9.809], [7.999, 10.068, 10.204], [2.537, 10.154, 0.957], [8.947, 9.428, 6.304], [2.272, 5.514, 6.656], [5.914, 5.075, 6.594], [1.321, 9.053, 3.002], [2.058, 3.127, 6.824], [8.518, 5.892, 9.443], [4.952, 0.432, 2.112], [0.629, 2.779, 9.299], [6.02, 0.236, 4.866], [10.004, 3.012, 6.925], [6.178, 8.563, 5.857], [4.305, 3.723, 8.28], [8.779, 0.76, 4.552], [4.854, 5.52, 1.331], [0.093, 3.109, 2.115], [2.097, 6.654, 4.259], [4.044, 8.55, 7.689], [0.813, 8.563, 5.402], [8.236, 3.812, 4.579], [0.798, 6.927, 1.757], [5.949, 8.045, 0.802], [8.528, 7.291, 1.145], [10.427, 6.239, 5.475], [7.739, 4.784, 1.812], [8.304, 2.37, 2.071], [0.44, 3.766, 4.481], [3.224, 7.706, 10.333], [9.719, 5.807, 3.14], [4.709, 9.96, 10.222], [1.215, 7.758, 7.675], [7.785, 10.172, 2.527], [6.285, 1.247, 0.047], [7.827, 4.252, 7.775], [1.082, 10.563, 8.849], [3.353, 9.352, 5.302], [9.484, 8.141, 9.0], [0.579, 8.433, 0.024], [10.372, 4.934, 0.089], [7.637, 1.707, 7.071], [3.235, 3.947, 4.415], [6.398, 4.652, 10.005], [6.076, 0.015, 8.082], [4.849, 6.196, 8.884]], "Ta": [[10.177, 9.92, 9.769], [3.762, 0.951, 0.561], [6.217, 6.745, 5.331], [6.874, 5.927, 8.423], [2.218, 8.296, 1.317], [4.79, 8.195, 9.405], [1.843, 2.875, 3.391], [1.98, 1.497, 7.924], [7.428, 0.939, 9.0], [0.609, 4.529, 6.31], [0.305, 7.328, 3.71], [9.858, 6.868, 0.032], [9.16, 4.095, 2.972], [4.356, 4.58, 9.968]]}}, "structure_relaxed_by_dft": {"cubic_cell_side_angstrom": 10.535, "positions_angstrom": {"Hf": [[9.45, 0.881, 2.536], [7.738, 9.425, 4.543], [4.9, 10.064, 6.495], [3.578, 5.651, 3.082], [6.553, 6.477, 1.958], [4.992, 1.676, 3.863], [9.454, 0.937, 6.383], [7.121, 3.383, 6.104], [3.916, 4.313, 6.367], [9.925, 7.628, 6.942], [1.395, 3.389, 0.387], [2.535, 7.56, 6.22], [6.666, 3.15, 0.9], [1.707, 10.24, 4.599], [9.446, 3.952, 8.903], [6.468, 9.919, 1.053]], "O": [[6.968, 7.625, 3.664], [3.595, 7.561, 2.371], [6.63, 7.757, 8.741], [4.3, 6.504, 5.651], [9.231, 0.449, 8.368], [2.773, 1.818, 9.682], [2.194, 4.429, 2.209], [3.502, 0.828, 7.25], [2.471, 4.808, 10.111], [10.217, 0.269, 0.821], [5.254, 2.789, 5.619], [5.618, 5.645, 3.687], [2.508, 2.052, 1.684], [4.606, 2.959, 0.387], [9.411, 8.541, 3.757], [0.91, 0.647, 6.334], [10.336, 5.417, 7.746], [3.007, 1.38, 4.191], [5.79, 2.957, 2.702], [7.755, 6.634, 6.551], [0.634, 1.166, 3.619], [8.107, 2.609, 9.774], [7.99, 10.033, 10.196], [2.543, 10.136, 0.921], [8.907, 9.394, 6.277], [2.248, 5.492, 6.619], [5.914, 5.058, 6.571], [1.368, 9.029, 2.995], [2.021, 3.111, 6.773], [8.499, 5.861, 9.427], [4.927, 0.416, 2.129], [0.531, 2.727, 9.195], [6.001, 0.264, 4.858], [9.916, 3.008, 6.837], [6.15, 8.542, 5.82], [4.271, 3.711, 8.242], [8.729, 0.786, 4.539], [4.82, 5.488, 1.281], [0.102, 2.984, 2.072], [2.104, 6.633, 4.231], [4.024, 8.518, 7.642], [0.811, 8.526, 5.397], [8.192, 3.818, 4.507], [0.826, 6.899, 1.754], [5.923, 8.015, 0.757], [8.505, 7.27, 1.149], [10.371, 6.226, 5.44], [7.704, 4.779, 1.79], [8.27, 2.369, 2.045], [0.4, 3.791, 4.407], [3.228, 7.665, 10.281], [9.677, 5.814, 3.104], [4.671, 9.95, 10.161], [1.212, 7.716, 7.67], [7.751, 10.153, 2.522], [6.234, 1.221, 0.056], [7.807, 4.245, 7.737], [1.107, 10.508, 8.841], [3.351, 9.332, 5.302], [9.454, 8.097, 8.972], [0.603, 8.379, 0.018], [10.35, 4.849, 0.122], [7.588, 1.702, 7.059], [3.227, 3.941, 4.383], [6.376, 4.646, 9.944], [6.073, 10.478, 8.079], [4.826, 6.184, 8.829]], "Ta": [[10.144, 9.852, 9.742], [3.808, 0.96, 0.552], [6.193, 6.723, 5.306], [6.846, 5.889, 8.396], [2.238, 8.288, 1.308], [4.791, 8.173, 9.352], [1.84, 2.846, 3.395], [1.943, 1.512, 7.932], [7.409, 0.928, 8.964], [0.586, 4.518, 6.262], [0.307, 7.312, 3.692], [9.851, 6.8, 0.06], [9.163, 4.077, 2.922], [4.306, 4.596, 9.932]]}}, "run_times": ["melt and quench on the learned potential PET-MAD-S 1.6, 6 runs (97 to 104 atoms): 7,103 to 10,073 s each on 4 vCPUs (AMD EPYC).", "r²SCAN+rVV10 relaxation in VASP, 6 runs (97 to 104 atoms): 441 to 1,561 s each on 16 vCPUs (AMD EPYC, Intel Xeon).", "r²SCAN response to a field in VASP, 4 runs (97 to 104 atoms): 885 to 1,838 s each on 16 vCPUs (AMD EPYC, Intel Xeon).", "r²SCAN+rVV10 force constants in VASP, 4 runs (97 to 104 atoms): 678 to 905 s each on 16 vCPUs (AMD EPYC).", "r²SCAN+rVV10 elastic constants in VASP, 6 runs (97 to 104 atoms): 747 to 1,213 s each on 16 vCPUs (AMD EPYC, Intel Xeon).", "HSE06 levels in VASP, 4 runs (97 to 104 atoms): 190 to 305 s each on 16 vCPUs (Intel Xeon).", "r²SCAN optical spectrum in VASP, 4 runs (97 to 104 atoms): 444 to 623 s each on 16 vCPUs (Intel Xeon)."]}